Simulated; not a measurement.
{"formula": "Ba2TeS", "space_group": "P6_3/mmc", "property": "lattice thermal conductivity", "of": {"temperature_K": 300}, "method": {"name": "the phonons' Boltzmann equation with three-phonon, four-phonon and isotope scattering, and wave-like tunnelling between branches, on forces from r²SCAN+rVV10", "program": "The DFT code, phono3py 4.13 and FourPhonon 1.3, with our own scripts for the force constants", "known_error": "In our test of r²SCAN near 300 K on 44 crystals that are bonded in three dimensions, it lay typically 13% above single crystals' measured values and 50% above polycrystals', and one in ten was off by a factor of 2."}, "notes": ["Te and S are ordered here on sites with like surroundings, over which a real sample may mix them at random. The conductivity is the ordered model's. Scattering by disorder is left out, so the disordered alloy's may be several times lower, above all where it mixes unlike masses.", "The conductivity is a mean over directions, for the perfect lattice as it is at 0 K, whether or not that survives to this temperature.", "The force constants were fitted to the forces in 78 randomly displaced supercells, with Born charges found by perturbation theory with r²SCAN.", "The strongest bonds set the cubic forces' share, which says little of a loosely held atom.", "The carriers' medians are weighted by the heat that each mode carries, and that of the free path needn't be the product of the other two. These medians follow whichever modes still carry the heat, so more scattering can raise them.", "Branches are counted from the lowest at each wavevector.", "The phonons' mesh has 1,445 wavevectors, and a listed mode's share of the heat is that of all its equivalent wavevectors together. The modes nearest Γ also stand for the longer waves that the mesh misses, so their shares, and those of the lowest frequencies, depend on the mesh.", "Tunnelling between branches is in the conductivity, and is left out of the shares of the heat and of the medians.", "Wavevectors q are in the reciprocal axes of the conventional cell.", "The values leave out spin–orbit coupling.", "The remaining notes are on the crystal's structure and ground state.", "The gap in r²SCAN+rVV10 is typically 20 to 30% too narrow, by our tests.", "With spin–orbit coupling a gap in r²SCAN+rVV10 is usually too narrow, so it needn't be nearer the real one than the gap without."], "caution": "The crystal's structure or ground state is in some doubt; see the notes after the results.", "structure": {"cell": {"a": 4.691, "c": 15.849}, "sites": [["Ba", "4f", "1/3", "2/3", 0.6123], ["Te", "2c", "1/3", "2/3", 0.25], ["S", "2a", 0, 0, 0]], "relaxed_in": "r²SCAN+rVV10", "starting_structure": "a calculated one from the Alexandria database"}, "values": {"conductivity_W_per_m_K": 2.6, "conductivity_by_axis_W_per_m_K": {"a": 2.6, "b": 2.6, "c": 2.8}, "isotopically_pure_conductivity_W_per_m_K": 2.7, "conductivity_in_100_nm_grains_W_per_m_K": 1.8, "conductivity_by_axis_within_one_100_nm_grain_W_per_m_K": {"a": 1.8, "b": 1.8, "c": 1.9}, "frequency_below_which_heat_is_carried_in_100_nm_grains_cm-1": {"50%": 54, "90%": 94}, "percent_of_heat_by_the_lowest_three_branches_in_100_nm_grains": 45, "lattice_thermal_diffusivity_mm2_per_s": 2.5, "isochoric_heat_capacity_MJ_per_m3_K": 1.07, "heat_carriers": {"median_free_path_nm": 19, "median_speed_km_per_s": 1.7, "median_lifetime_ps": 11, "percent_of_heat_capacity_that_carries_half_the_heat": 2.8}, "frequency_below_which_heat_is_carried_cm-1": {"50%": 44, "90%": 87}, "percent_of_heat_by_frequency_cm-1": {"0 to 20": 25, "20 to 40": 21, "40 to 60": 25, "60 to 80": 16, "80 to 100": 8, "100 to 120": 3, "over 120": 2}, "percent_of_heat_by_branch": {"1": 25, "2": 12, "3": 21, "4": 6, "5": 9, "6": 4, "7 to 24": 24}, "modes_that_carry_the_most_heat": [{"branch": 1, "at": "q = (1/17, 0, 1/5)", "equivalent_wavevectors": 12, "frequency_cm-1": 12, "speed_km_per_s": 1.9, "lifetime_ps": 230, "percent_of_heat": 5.8}, {"branch": 3, "at": "q = (1/17, 0, 0)", "equivalent_wavevectors": 6, "frequency_cm-1": 17, "speed_km_per_s": 3.5, "lifetime_ps": 100, "percent_of_heat": 5.2}, {"branch": 3, "at": "q = (0, 0, 1/5)", "equivalent_wavevectors": 2, "frequency_cm-1": 16, "speed_km_per_s": 3.7, "lifetime_ps": 230, "percent_of_heat": 4.1}, {"branch": 1, "at": "q = (1/17, 0, 0)", "equivalent_wavevectors": 6, "frequency_cm-1": 9, "speed_km_per_s": 1.8, "lifetime_ps": 230, "percent_of_heat": 3.1}, {"branch": 1, "at": "q = (1/17, 1/17, 2/5)", "equivalent_wavevectors": 12, "frequency_cm-1": 22, "speed_km_per_s": 1.7, "lifetime_ps": 110, "percent_of_heat": 1.7}, {"branch": 3, "at": "q = (1/17, 0, 1/5)", "equivalent_wavevectors": 12, "frequency_cm-1": 25, "speed_km_per_s": 3.8, "lifetime_ps": 14, "percent_of_heat": 1.4}, {"branch": 3, "at": "q = (1/17, 1/17, 0)", "equivalent_wavevectors": 6, "frequency_cm-1": 29, "speed_km_per_s": 3.3, "lifetime_ps": 41, "percent_of_heat": 1.4}, {"branch": 2, "at": "q = (1/17, 0, 1/5)", "equivalent_wavevectors": 12, "frequency_cm-1": 13, "speed_km_per_s": 2.1, "lifetime_ps": 33, "percent_of_heat": 1.0}], "heat_capacity_weighted_anharmonic_linewidth_percent_of_frequency": 2.0, "cubic_forces_at_classical_thermal_displacements_percent_of_harmonic": 21, "four_phonon_percent_of_heat_carrying_phonons_scattering": 8, "tunnelling_percent_of_conductivity": 3}, "ground_state": {"method": "r²SCAN+rVV10", "program": "dft", "energy_above_hull_meV_per_atom": 61, "magnetic_order": "none"}, "notes_on_the_results": {"notes": ["The conductivity would be 10% higher without four-phonon scattering, and 2% lower in the relaxation-time approximation.", "Our own correction for the longest sound waves, which phono3py's mesh samples poorly, gives 9% of the conductivity.", "The grains' walls are taken to scatter every phonon. The conductivity in grains includes 0.09 W/(m K) of tunnelling, which was calculated again with the walls' scattering added to the modes' widths. The values by axis within one grain include tunnelling.", "Tunnelling isn't calculated again for the mean values without four-phonon scattering and with one isotope of each element, but is held at 0.09 W/(m K).", "By the fitted force constants, the lowest optical mode at Γ is 45 cm⁻¹, moving the atoms mostly perpendicular to c, with 56% of its kinetic energy on Ba and 44% on Te; and the lowest mode of the waves that double the cell, at A, is 25 cm⁻¹, moving the atoms mostly perpendicular to c, with 66% of its kinetic energy on Ba and 28% on Te. Under 40 cm⁻¹ the fit can be off by tens of cm⁻¹, and can hide a weak instability. A mode can be low because its atoms are heavy, so these shares needn't show which atom is held most loosely.", "A separate calculation of its harmonic spectrum, by frozen waves, found no imaginary mode at its own wavevectors.", "The remaining notes are on the crystal's structure and ground state.", "Another structure of this formula, one from Alexandria in space group R-3m, lies 30 meV per atom below the crystal."]}, "run_times": {"this_property": ["Drawing of randomly displaced supercells: 1 s on 4 vCPUs (AMD EPYC).", "r²SCAN+rVV10 single point, 44 runs: from 6 s (40 atoms, 4 k-points) to 38 s (40 atoms, 12 k-points) on 16 vCPUs, summing to 9.3 min.", "r²SCAN+rVV10 single point, 38 runs: from 20 s (24 atoms, 4 k-points) to 43 s (32 atoms, 4 k-points) on 4 vCPUs (Intel Xeon), summing to 21 min.", "r²SCAN DFPT permittivity and Born charges with their ground state (8 atoms, 72 k-points, further k-points of its own for the field's response): 15 s on 16 vCPUs (AMD EPYC).", "phono3py and FourPhonon, phonon Boltzmann transport with three-phonon scattering and randomly sampled four-phonon processes, after a fit of force constants to given forces (8 atoms, 1,445 three-phonon q-points): 3.1 min on 16 vCPUs (Intel Xeon).", "Together these used 4.8 vCPU-hours."]}}